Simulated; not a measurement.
{"formula": "BaY2O4", "space_group": "Pnma", "property": "self-trapping of a carrier as a small polaron", "of": {"carrier": "electron"}, "method": {"name": "r²SCAN supercell at one k-point, searched from several distortions in PBEsol, with the carrier's self-interaction avoided by taking its energy from an orbital of the distorted, neutral cell and its forces from a run with a twentieth of it", "program": "VASP 6.6.1, with our DFT code for the permittivities", "known_error": "In 34 cases in oxides and halides, of which only three were free holes, it agreed with measurement on whether a carrier traps itself."}, "notes": ["A starting distortion around a single atom was calculated for Ba and Y, and for no other element.", "Only a few of the crystal's bonds and sites were distorted, so a trap elsewhere isn't ruled out.", "The remaining notes are on the crystal's structure and ground state.", "The gap in r²SCAN is typically 20 to 30% too narrow, by our tests."], "caution": "The crystal's structure or ground state is in some doubt; see the notes after the results.", "values": {"trapping_energy_eV": 0.0}, "structure": {"cell": {"a": 10.412, "b": 3.455, "c": 12.127}, "sites": [["Ba", "4c", 0.2468, 0.25, 0.1491], ["Y", "4c", 0.0735, 0.25, 0.3889], ["Y", "4c", 0.078, 0.25, 0.8911], ["O", "4c", 0.0709, 0.25, 0.5742], ["O", "4c", 0.2906, 0.25, 0.8405], ["O", "4c", 0.384, 0.25, 0.5183], ["O", "4c", 0.4813, 0.25, 0.283]], "relaxed_in": "r²SCAN", "starting_structure": "a calculated one from the Materials Project"}, "ground_state": {"method": "r²SCAN", "program": "our DFT code", "energy_above_hull_meV_per_atom": 0, "magnetic_order": "none"}, "notes_on_the_results": {"notes": ["The supercell has 84 atoms, and its images lie 10.4 Å apart. In that cell, at one mean-value k-point, away from Γ, VASP relaxed four starting distortions with PBEsol, in which none bound the electron, and then the likeliest of them with r²SCAN. In r²SCAN, at that k-point, the undistorted cell's lowest empty orbital is 54% on Ba, 39% on Y and 7% on O, counting only what lies within spheres about the atoms, which would miss much of it if it is s-like.", "No self-trapped electron was found. From the likeliest starting structure it spread too far to count as localised in both functionals, even when the forces that it exerts on the atoms were artificially increased. So the trapping energy is given as 0. A large polaron, wider than the cell, isn't ruled out.", "The remaining notes are on the crystal's structure and ground state.", "Learned potentials relaxed some other structures of this formula and put them higher, and DFT didn't calculate them, so one may still be lower."]}, "run_times": {"this_property": ["Our DFT code, r²SCAN single point (28 atoms, 24 k-points): 22 s on 4 vCPUs (Intel Xeon 6975P-C).", "Our DFT code, r²SCAN DFPT Γ-point phonons, permittivity and Born charges with their ground state (28 atoms, 24 k-points, further k-points of its own for the field's response): 56 s on 16 vCPUs (AMD EPYC).", "pydefect, finite-size charge corrections: 2 s on 4 vCPUs (Intel Xeon)."]}}